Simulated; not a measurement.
{"material": "amorphous SiO₂/largely crystalline HfO₂ with an oxide layer of 75% Na and 25% Ta", "family": "dipole layers between amorphous silica and largely crystalline hafnia", "design": {"dopant": "Na", "codopant": "Ta", "share": 25}, "added_cations_1e14_per_cm2": {"Na": 5.44, "Ta": 1.81}, "method": "Learned potentials made this structure. NEP89 quenched the two films, and PET-MAD relaxed them, and then, with every mass set to 25 u, melted the middle of the stack at 5000 K, held it at 3200 K for 4.5 ps, cooled it to 1400 K in 9 ps and then to 100 K, and relaxed it. r²SCAN at 500 eV (PAW, Γ point, dipole correction) then relaxed it for up to 12 steps, towards 0.12 eV/Å. Atoms tagged 0 stayed where the potentials put them, and those tagged 2 moved as one body. The undoped stacks' and crystalline oxides' values were calculated beforehand in the DFT code, with the same PAW files. A threshold shift is the vacuum step of a blank, which is the same stack with a layer of HfO₂, less this stack's.", "check_against_measurements": "This method missed its check: for six elements, differences between mean shifts were 0.32 V off, where 0.25 was allowed and predicting no change gives 0.44. That supports a large change's direction, and not its size. The other quantities are unchecked. No measured shift was compared for Na.", "limits": "There is no silicon channel, gate metal or fixed charge, and the layer was put at the interface by hand. The potentials have no explicit long-range electrostatics. PET-MAD's energies favour large dipoles more than r²SCAN's do, so it probably exaggerates differences between layers. The slab's free faces can set its gap. The melt's height is fixed by an assumed volume for each oxide, which the added thickness mostly repeats.", "note": "This is one small glass. Its step scatters from glass to glass by 0.6 to 1.2 V, depending on the layer, so only the mean of many is a prediction. A state's shares are as the DFT code divides it among the atoms, and another division would give other shares.", "zero_of_the_shifts": "The blank only adds HfO₂ to HfO₂, which should shift nothing, yet its vacuum step lies 0.26 ± 0.05 V from that of the stack with no layer, for an unknown cause. So the zero of these shifts is unsure by about that much, and those from the blank were mostly more negative than the measured ones.", "threshold_shift_of_all_cells_V": {"mean": -1.334, "standard_error": 0.088, "cells": 127, "mean_from_the_stack_with_no_layer": -1.066}, "r2SCAN": {"vacuum_step_hafnia_less_silica_eV": 0.136, "slab_gap_eV": 2.983, "highest_filled_state_shares": {"O": 0.95, "Si": 0.0, "Hf": 0.05, "Ta": 0.0, "Na": 0.0}, "lowest_empty_state_shares": {"O": 0.36, "Si": 0.05, "Hf": 0.0, "Ta": 0.58, "Na": 0.01}, "threshold_shift_V": -2.135, "largest_force_left_eV_per_angstrom": 0.091, "dopants": {"Na": {"effective_coordination_number": 3.95, "oxygen_bond_angstrom": 2.384, "share_of_its_oxygens_on_Si": 0.57, "share_of_its_oxygens_on_Hf": 0.57}, "Ta": {"effective_coordination_number": 4.98, "oxygen_bond_angstrom": 1.95, "share_of_its_oxygens_on_Si": 0.64, "share_of_its_oxygens_on_Hf": 0.45}}, "Si_O_Si_bridges": 39, "oxygens_on_one_Si": 18, "O_O_bonds": 0}, "HSE06_on_that_structure": {"vacuum_step_hafnia_less_silica_eV": 0.054, "slab_gap_eV": 4.129}, "structure_from_the_learned_potentials": {"cell_angstrom": [10.5, 10.5, 29.0], "elements": "O O O O Si O O Si O O O Si O O Si O O Si O O O O O O O O O O Si O Si O Si O O Si O Si O O O O Si O Si O O Si O O Si Si Si O O Si O O O O O Si Si O Si Si O Si Si Si O O O O O O O O O O O Hf Hf O Hf Hf O O O O O O O O O O O O O Hf O Hf O Hf O O O Hf O O O O Hf O O O O O Hf O Hf O Hf Hf Hf Hf Hf Hf Hf Hf O O O Hf Hf O O Hf O O O Hf O Hf Ta Na O Na O Na O Na Ta Na O Na O O O O", "tags": "1011110101001111001100110100100110001000100101010101011100000001010010011121111122212121112221212222221212111222111122121121111121221222222211121111111111111111", "positions_angstrom": [[1.073, 1.799, 10.208], [8.316, 8.392, 5.665], [4.128, 5.618, 10.093], [2.035, 5.249, 16.131], [1.557, 2.124, 11.755], [0.404, 3.173, 12.284], [6.318, 6.711, 5.486], [4.409, 3.1, 11.478], [1.421, 1.264, 5.74], [8.128, 8.659, 10.147], [6.534, 1.057, 6.165], [5.37, 5.598, 6.178], [1.438, 9.665, 9.628], [3.235, 7.708, 8.766], [6.101, 9.919, 12.129], [1.862, 0.894, 12.666], [9.181, 1.003, 5.806], [1.27, 0.757, 9.037], [8.6, 1.961, 12.004], [9.53, 0.903, 14.27], [0.269, 9.429, 5.941], [5.67, 9.144, 5.973], [4.944, 9.881, 13.319], [6.145, 0.342, 10.749], [2.613, 5.385, 7.781], [6.172, 8.167, 15.069], [7.86, 4.992, 8.342], [8.038, 2.604, 7.523], [4.813, 8.538, 14.307], [3.978, 0.631, 5.941], [2.709, 4.539, 6.397], [9.186, 6.26, 10.177], [2.839, 8.784, 9.925], [3.137, 3.019, 6.694], [5.168, 0.045, 8.238], [8.206, 8.943, 8.565], [3.755, 10.115, 10.281], [0.126, 0.5, 6.324], [1.202, 4.577, 5.805], [2.591, 0.856, 8.11], [2.799, 3.202, 11.655], [9.595, 8.329, 7.987], [6.825, 8.054, 6.248], [4.449, 7.158, 13.431], [2.78, 1.459, 6.609], [4.639, 2.264, 10.007], [8.992, 4.563, 6.003], [8.059, 7.178, 10.942], [10.44, 6.802, 6.012], [5.12, 2.185, 12.584], [10.389, 5.257, 6.485], [1.207, 7.967, 18.45], [3.793, 6.082, 8.622], [5.812, 8.431, 11.549], [9.316, 3.634, 10.156], [8.187, 1.21, 13.446], [3.939, 5.173, 5.509], [8.042, 10.459, 8.0], [7.034, 8.044, 7.876], [0.086, 0.824, 7.936], [4.993, 6.322, 7.579], [9.786, 8.22, 6.371], [7.77, 4.099, 6.993], [8.47, 7.412, 12.48], [9.235, 4.966, 9.212], [4.871, 0.628, 9.752], [6.305, 4.276, 6.334], [5.329, 0.082, 6.615], [9.375, 3.384, 11.798], [7.97, 1.132, 6.888], [10.423, 5.112, 8.12], [3.114, 7.869, 11.273], [4.959, 4.578, 12.141], [8.804, 6.805, 15.838], [5.769, 7.086, 23.459], [1.015, 7.721, 16.797], [9.484, 1.894, 17.34], [4.02, 1.476, 17.552], [4.532, 0.042, 19.861], [4.487, 3.461, 19.92], [8.532, 1.835, 21.697], [1.812, 8.832, 23.086], [4.398, 0.083, 21.986], [1.492, 2.738, 15.529], [9.645, 3.585, 21.986], [7.219, 7.75, 16.705], [5.81, 5.33, 21.503], [2.375, 9.107, 18.545], [10.229, 8.293, 18.995], [6.503, 6.182, 17.687], [8.211, 7.081, 23.512], [2.959, 0.083, 23.51], [3.282, 5.333, 21.698], [9.644, 0.513, 19.797], [0.518, 7.085, 23.458], [9.729, 3.622, 19.898], [5.769, 3.582, 23.461], [0.561, 8.831, 21.501], [2.959, 3.582, 23.514], [1.811, 5.332, 23.086], [8.21, 0.082, 23.51], [7.064, 8.832, 23.087], [5.033, 8.919, 17.467], [1.812, 1.831, 23.086], [1.701, 6.553, 19.059], [0.56, 5.333, 21.5], [6.854, 3.322, 18.907], [8.707, 9.567, 18.745], [4.678, 6.935, 19.813], [3.282, 1.834, 21.697], [8.534, 8.832, 21.697], [8.531, 5.334, 21.696], [0.831, 4.755, 19.285], [1.531, 0.114, 16.409], [8.415, 9.379, 16.866], [7.45, 10.348, 12.908], [8.21, 3.584, 23.513], [5.81, 1.825, 21.504], [3.328, 10.058, 17.064], [0.559, 1.824, 21.502], [3.024, 3.465, 16.77], [7.275, 8.251, 19.016], [7.062, 1.831, 23.088], [0.161, 1.375, 15.844], [5.379, 1.805, 19.222], [5.577, 5.11, 19.066], [8.595, 2.187, 19.038], [8.5, 6.039, 13.904], [4.396, 3.584, 21.99], [5.835, 3.6, 13.975], [2.959, 7.082, 23.511], [5.81, 8.831, 21.503], [6.76, 5.284, 14.41], [9.648, 0.084, 21.985], [7.062, 5.333, 23.088], [3.282, 8.833, 21.696], [0.519, 3.585, 23.456], [4.397, 7.085, 21.987], [5.769, 0.084, 23.459], [0.518, 0.083, 23.458], [7.126, 0.678, 18.975], [5.403, 8.719, 19.393], [4.272, 4.728, 17.67], [9.648, 7.084, 21.984], [4.871, 6.722, 11.586], [1.589, 1.189, 19.615], [6.656, 6.318, 10.898], [2.056, 9.224, 12.966], [3.57, 9.021, 15.249], [7.991, 1.568, 9.9], [1.876, 3.343, 18.508], [1.776, 4.332, 13.836], [0.321, 6.066, 16.193], [3.612, 1.233, 14.027], [7.231, 2.206, 14.282], [3.785, 6.724, 16.773], [4.294, 3.304, 15.132], [8.639, 4.517, 12.6], [10.189, 5.135, 17.671], [10.475, 5.621, 14.374]]}, "structure_after_r2SCAN": {"cell_angstrom": [10.5, 10.5, 29.0], "elements": "O O O O Si O O Si O O O Si O O Si O O Si O O O O O O O O O O Si O Si O Si O O Si O Si O O O O Si O Si O O Si O O Si Si Si O O Si O O O O O Si Si O Si Si O Si Si Si O O O O O O O O O O O Hf Hf O Hf Hf O O O O O O O O O O O O O Hf O Hf O Hf O O O Hf O O O O Hf O O O O O Hf O Hf O Hf Hf Hf Hf Hf Hf Hf Hf O O O Hf Hf O O Hf O O O Hf O Hf Ta Na O Na O Na O Na Ta Na O Na O O O O", "tags": "1011110101001111001100110100100110001000100101010101011100000001010010011121111122212121112221212222221212111222111122121121111121221222222211121111111111111111", "positions_angstrom": [[1.087, 1.809, 10.194], [8.316, 8.392, 5.665], [4.133, 5.594, 10.078], [2.094, 5.183, 16.041], [1.589, 2.123, 11.736], [0.428, 3.165, 12.26], [6.318, 6.711, 5.486], [4.438, 3.085, 11.448], [1.421, 1.264, 5.74], [8.144, 8.652, 10.142], [6.534, 1.057, 6.165], [5.37, 5.598, 6.178], [1.444, 9.666, 9.619], [3.245, 7.709, 8.766], [6.138, 9.883, 12.075], [1.911, 0.886, 12.632], [9.181, 1.003, 5.806], [1.27, 0.757, 9.037], [8.646, 1.914, 11.941], [9.597, 0.83, 14.167], [0.269, 9.429, 5.941], [5.67, 9.144, 5.973], [5.007, 9.843, 13.28], [6.164, 0.325, 10.711], [2.613, 5.385, 7.781], [6.258, 8.128, 14.987], [7.86, 4.992, 8.342], [8.038, 2.604, 7.523], [4.884, 8.498, 14.264], [3.978, 0.631, 5.941], [2.709, 4.539, 6.397], [9.208, 6.261, 10.165], [2.843, 8.785, 9.934], [3.137, 3.019, 6.694], [5.168, 0.045, 8.238], [8.206, 8.943, 8.565], [3.755, 10.122, 10.275], [0.126, 0.5, 6.324], [1.202, 4.577, 5.805], [2.591, 0.856, 8.11], [2.829, 3.198, 11.617], [9.595, 8.329, 7.987], [6.825, 8.054, 6.248], [4.512, 7.118, 13.387], [2.78, 1.459, 6.609], [4.657, 2.261, 9.969], [8.992, 4.563, 6.003], [8.076, 7.168, 10.931], [10.44, 6.802, 6.012], [5.141, 2.137, 12.528], [10.389, 5.257, 6.485], [1.216, 7.889, 18.35], [3.793, 6.082, 8.622], [5.815, 8.416, 11.46], [9.329, 3.617, 10.123], [8.241, 1.139, 13.373], [3.939, 5.173, 5.509], [8.042, 10.459, 8.0], [7.034, 8.044, 7.876], [0.086, 0.824, 7.936], [4.993, 6.322, 7.579], [9.786, 8.22, 6.371], [7.77, 4.099, 6.993], [8.481, 7.392, 12.468], [9.235, 4.966, 9.212], [4.875, 0.625, 9.747], [6.305, 4.276, 6.334], [5.329, 0.082, 6.615], [9.4, 3.352, 11.763], [7.97, 1.132, 6.888], [10.423, 5.112, 8.12], [3.126, 7.862, 11.268], [5.015, 4.544, 12.098], [8.85, 6.727, 15.786], [5.829, 6.984, 23.344], [1.039, 7.661, 16.695], [9.576, 1.802, 17.239], [4.063, 1.402, 17.451], [4.572, -0.06, 19.733], [4.556, 3.357, 19.804], [8.592, 1.732, 21.582], [1.872, 8.729, 22.97], [4.458, -0.02, 21.871], [1.534, 2.686, 15.449], [9.705, 3.482, 21.871], [7.262, 7.666, 16.653], [5.87, 5.227, 21.388], [2.334, 9.077, 18.457], [10.232, 8.151, 18.911], [6.593, 6.057, 17.596], [8.271, 6.978, 23.397], [3.019, -0.02, 23.395], [3.343, 5.23, 21.583], [9.716, 0.417, 19.68], [0.578, 6.982, 23.342], [9.784, 3.528, 19.783], [5.829, 3.48, 23.346], [0.621, 8.728, 21.386], [3.02, 3.48, 23.398], [1.871, 5.23, 22.97], [8.27, -0.021, 23.395], [7.124, 8.729, 22.972], [5.036, 8.778, 17.376], [1.872, 1.728, 22.971], [1.756, 6.473, 18.922], [0.62, 5.23, 21.384], [6.917, 3.214, 18.792], [8.745, 9.477, 18.661], [4.734, 6.83, 19.702], [3.342, 1.731, 21.582], [8.594, 8.729, 21.582], [8.591, 5.231, 21.58], [0.875, 4.671, 19.188], [1.637, 0.039, 16.217], [8.483, 9.29, 16.784], [7.513, 10.283, 12.82], [8.27, 3.481, 23.398], [5.87, 1.722, 21.389], [3.376, 9.984, 17.005], [0.619, 1.721, 21.386], [3.081, 3.39, 16.707], [7.303, 8.152, 18.881], [7.122, 1.728, 22.973], [0.238, 1.297, 15.73], [5.453, 1.702, 19.133], [5.649, 5.002, 18.967], [8.668, 2.091, 18.928], [8.528, 5.989, 13.874], [4.457, 3.481, 21.875], [5.892, 3.529, 13.929], [3.02, 6.98, 23.396], [5.87, 8.728, 21.388], [6.797, 5.216, 14.379], [9.708, -0.019, 21.869], [7.122, 5.23, 22.973], [3.342, 8.73, 21.581], [0.579, 3.482, 23.34], [4.457, 6.982, 21.872], [5.83, -0.019, 23.344], [0.578, -0.02, 23.342], [7.196, 0.572, 18.88], [5.446, 8.612, 19.305], [4.324, 4.657, 17.574], [9.708, 6.981, 21.869], [4.897, 6.7, 11.554], [1.609, 1.108, 19.488], [6.681, 6.297, 10.861], [2.077, 9.205, 13.07], [3.62, 8.956, 15.173], [7.958, 1.584, 9.883], [1.93, 3.262, 18.432], [1.833, 4.292, 13.808], [0.369, 5.98, 16.115], [3.648, 1.187, 14.012], [7.281, 2.123, 14.217], [3.791, 6.66, 16.746], [4.354, 3.224, 15.066], [8.636, 4.48, 12.541], [10.235, 5.022, 17.566], [10.497, 5.532, 14.302]]}, "run_times": ["melt and quench of 2 cells with the learned potential PET-MAD, 64 runs (160 atoms): 1,994 to 6,026 s each on 4 vCPUs (AMD EPYC, Intel Xeon).", "r²SCAN relaxation, 127 runs (160 atoms): 106 to 1,113 s each on 16 vCPUs (AMD EPYC, Intel Xeon).", "HSE06 single point, 4 runs (160 atoms): 590 to 739 s each on 16 vCPUs (AMD EPYC, Intel Xeon)."]}